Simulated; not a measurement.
{"material": "amorphous Sc₀.₉Ta₀.₁O₁.₃₇N₀.₁₅ on monolayer WSe₂", "family": "amorphous insulators on monolayer channels", "design": {"channel": "WSe2", "host": "Sc", "guest": "Ta", "share": 0.1, "nitrogen": 0.1}, "what": "one cell of amorphous Sc₀.₉Ta₀.₁O₁.₃₇N₀.₁₅", "formula": "Sc38Ta4N6O58", "method": "Quenched from the melt with the learned potential PET-MAD, which also gave the vibrations, and relaxed with its cell in r²SCAN (our DFT code). The gap with vibrations is from one snapshot, so its difference from the gap at rest is noisy. A gap is at Γ. It passes over one filled level for every 20 anions, and up to as many empty ones that are spread over fewer than ten atoms. Our DFT code is version 0.2.0, and VASP is version 6.6.1, in our patched build r10. PET-MAD gives forces in two ways, as the gradient of its energy and by a quicker direct prediction, which needn't agree with it. This cell was quenched with the gradient, and the glasses in the method's own check against measurements with the direct forces. The optical permittivity is from r²SCAN in VASP.", "check_against_measurements": {"summary": "This method failed its check, against 20 barriers for holes by photoemission on MoS₂ and WS₂ of one or more layers. A change of insulator was 1.31 eV off (root mean square), where 0.5 was allowed and predicting no change gives 1.28. The values were 1.0 eV off, and the worst, one each of TiO₂ and ZnO, 2.5 eV. Three changes of channel on silica were 0.95 eV off, against 0.57. Six conduction edges by internal photoemission were from 0.4 eV too low to 1.4 eV too high. These figures are from before hydrogen was tethered to the anions in the melt. The channel's gap, which the barrier for electrons subtracts, is unchecked, as are the density, the permittivity and the bonds.", "properties": {}}, "caveats": ["By our own rule, a cell is partly crystallised if its cations' strongest Bragg peak is over half a perfect crystal's. Glassy ones have 0.15 to 0.4 of it, and some lie between.", "The hybrid's gaps of these glasses can miss those of real films by about 2 eV either way. Silica's is 9.9 eV against a measured 8.9 (Afanas'ev and Stesmans, 2000)."], "quench_ps": 13.8, "partly_crystallised": false, "density_g_cm3": 4.187, "optical_permittivity_zz": 4.345, "gap_ev": {"r2scan": 3.543, "hse06": 4.522, "dielectric_dependent_pbe0": 5.111, "dielectric_dependent_pbe0_with_vibrations": 4.805}, "cations": {"Sc": {"anions_around": 5.763, "median_bond_angstrom": 2.114}, "Ta": {"anions_around": 5.0, "median_bond_angstrom": 1.95}}, "largest_force_left_ev_angstrom": 0.043, "structure_from_learned_potential": {"lattice_angstrom": [[11.08, 0.0, 0.0], [0.0, 11.08, 0.0], [0.0, 0.0, 11.08]], "sites_fractional": [["O", 0.2568, 0.5771, 0.8933], ["O", 0.8837, 0.38, 0.6707], ["O", 0.8856, 0.6255, 0.8435], ["O", 0.5725, 0.9283, 0.2992], ["O", 0.286, 0.8628, 0.5814], ["O", 0.7288, 0.672, 0.2648], ["Sc", 0.7684, 0.5226, 0.3623], ["Sc", 0.3669, 0.7383, 0.9085], ["Sc", 0.7689, 0.9869, 0.3359], ["O", 0.791, 0.9099, 0.1685], ["Sc", 0.7511, 0.2344, 0.5555], ["O", 0.3953, 0.0427, 0.4574], ["N", 0.1695, 0.0641, 0.8866], ["Sc", 0.2649, 0.4796, 0.0688], ["Sc", 0.2533, 0.4564, 0.736], ["O", 0.9534, 0.9775, 0.3649], ["Sc", 0.5825, 0.5912, 0.1535], ["Ta", 0.3562, 0.208, 0.5264], ["O", 0.7145, 0.6505, 0.0297], ["O", 0.7259, 0.6646, 0.6689], ["Sc", 0.2676, 0.2076, 0.1984], ["Sc", 0.2875, 0.2146, 0.8743], ["Sc", 0.5221, 0.6261, 0.6274], ["O", 0.7542, 0.8578, 0.4589], ["N", 0.1708, 0.1102, 0.3356], ["O", 0.1428, 0.309, 0.7974], ["Sc", 0.2226, 0.4197, 0.3892], ["O", 0.9231, 0.1804, 0.7791], ["O", 0.5982, 0.5741, 0.4643], ["N", 0.0624, 0.8139, 0.5191], ["Sc", 0.6129, 0.7644, 0.3812], ["O", 0.4504, 0.5319, 0.046], ["O", 0.1471, 0.8059, 0.8037], ["O", 0.537, 0.7907, 0.5544], ["Sc", 0.7131, 0.8472, 0.6381], ["O", 0.1244, 0.0586, 0.603], ["Sc", 0.7884, 0.0653, 0.076], ["N", 0.9184, 0.0196, 0.956], ["O", 0.4455, 0.1094, 0.8906], ["Sc", 0.2157, 0.9524, 0.4394], ["O", 0.3958, 0.8768, 0.7873], ["O", 0.6934, 0.4841, 0.8215], ["O", 0.4985, 0.8302, 0.0119], ["Sc", 0.5189, 0.1876, 0.035], ["Sc", 0.2242, 0.9749, 0.7407], ["Sc", 0.8944, 0.5537, 0.6722], ["Sc", 0.0685, 0.6235, 0.8968], ["O", 0.3379, 0.6039, 0.6424], ["O", 0.0876, 0.9431, 0.1453], ["O", 0.2689, 0.8182, 0.0417], ["Sc", 0.5136, 0.4568, 0.89], ["O", 0.634, 0.1699, 0.1758], ["Sc", 0.5209, 0.2128, 0.7504], ["Sc", 0.8452, 0.7472, 0.1329], ["O", 0.2212, 0.3251, 0.5492], ["O", 0.1601, 0.5931, 0.4339], ["O", 0.621, 0.4377, 0.2472], ["O", 0.3864, 0.2591, 0.3472], ["N", 0.3982, 0.3567, 0.7874], ["O", 0.1831, 0.3766, 0.2227], ["O", 0.8931, 0.5902, 0.4872], ["O", 0.3773, 0.4984, 0.3888], ["Sc", 0.5164, 0.097, 0.3148], ["Sc", 0.0743, 0.9161, 0.9563], ["O", 0.9844, 0.7228, 0.2619], ["O", 0.2423, 0.6131, 0.1936], ["O", 0.6826, 0.1355, 0.4054], ["O", 0.0832, 0.1966, 0.1165], ["Sc", 0.4495, 0.9404, 0.6123], ["O", 0.338, 0.2881, 0.0423], ["Sc", 0.8012, 0.0439, 0.8092], ["Sc", 0.1887, 0.7172, 0.6448], ["O", 0.7211, 0.3647, 0.4384], ["Sc", 0.0204, 0.175, 0.9294], ["O", 0.87, 0.1482, 0.2283], ["O", 0.2633, 0.8349, 0.3037], ["O", 0.6023, 0.9916, 0.6963], ["Ta", 0.0365, 0.0711, 0.2414], ["Sc", 0.0294, 0.248, 0.6537], ["O", 0.4048, 0.0687, 0.1666], ["O", 0.8862, 0.2998, 0.9955], ["Sc", 0.3284, 0.6635, 0.3371], ["O", 0.7017, 0.832, 0.8383], ["Sc", 0.5464, 0.944, 0.8775], ["O", 0.6661, 0.0639, 0.9481], ["O", 0.0802, 0.489, 0.024], ["O", 0.8754, 0.4184, 0.2522], ["O", 0.5289, 0.6419, 0.8208], ["O", 0.913, 0.167, 0.5324], ["Sc", 0.7469, 0.278, 0.2721], ["Sc", 0.7846, 0.3273, 0.8432], ["Sc", 0.9678, 0.9892, 0.5487], ["Sc", 0.5295, 0.4056, 0.4103], ["O", 0.0112, 0.7453, 0.0257], ["Sc", 0.4143, 0.8787, 0.1605], ["O", 0.7021, 0.2081, 0.7288], ["Ta", 0.0178, 0.6859, 0.4228], ["O", 0.4809, 0.7115, 0.2532], ["O", 0.6047, 0.3037, 0.9288], ["O", 0.8621, 0.9364, 0.68], ["Ta", 0.7137, 0.6602, 0.8546], ["Sc", 0.1456, 0.7651, 0.1607], ["O", 0.3569, 0.1125, 0.6769], ["Sc", 0.9978, 0.3696, 0.1276], ["N", 0.5034, 0.2789, 0.5597], ["O", 0.0802, 0.5735, 0.7046]]}, "structure_after_r2scan": {"lattice_angstrom": [[10.923, 0.192, 0.094], [0.192, 11.102, -0.022], [0.094, -0.022, 11.267]], "sites_fractional": [["O", 0.2618, 0.5764, 0.8957], ["O", 0.8961, 0.3896, 0.6866], ["O", 0.8851, 0.628, 0.8461], ["O", 0.5733, 0.9229, 0.3016], ["O", 0.2878, 0.8661, 0.5801], ["O", 0.7316, 0.6615, 0.2671], ["Sc", 0.7738, 0.5149, 0.3696], ["Sc", 0.3573, 0.7465, 0.8993], ["Sc", 0.7683, 0.9737, 0.3337], ["O", 0.7916, 0.9006, 0.1678], ["Sc", 0.7285, 0.2189, 0.548], ["O", 0.3943, 0.0439, 0.458], ["N", 0.1723, 0.065, 0.8882], ["Sc", 0.2682, 0.4795, 0.0696], ["Sc", 0.2528, 0.4579, 0.7343], ["O", 0.9527, 0.9822, 0.3656], ["Sc", 0.5859, 0.5842, 0.1559], ["Ta", 0.3579, 0.2093, 0.528], ["O", 0.7133, 0.6514, 0.0313], ["O", 0.726, 0.6635, 0.6735], ["Sc", 0.2638, 0.2077, 0.1972], ["Sc", 0.2856, 0.2185, 0.8754], ["Sc", 0.5263, 0.6304, 0.6314], ["O", 0.7605, 0.846, 0.4567], ["N", 0.1684, 0.111, 0.3329], ["O", 0.1436, 0.3123, 0.7947], ["Sc", 0.2239, 0.4165, 0.3875], ["O", 0.924, 0.1814, 0.7842], ["O", 0.5991, 0.5724, 0.4681], ["N", 0.061, 0.8141, 0.5216], ["Sc", 0.613, 0.7585, 0.3824], ["O", 0.4563, 0.522, 0.052], ["O", 0.1613, 0.8081, 0.8072], ["O", 0.5426, 0.7923, 0.5563], ["Sc", 0.717, 0.8453, 0.6373], ["O", 0.1239, 0.0609, 0.5998], ["Sc", 0.7848, 0.0539, 0.0757], ["N", 0.9188, 0.0193, 0.9548], ["O", 0.4453, 0.1129, 0.8876], ["Sc", 0.2179, 0.956, 0.4386], ["O", 0.3979, 0.8833, 0.7818], ["O", 0.6911, 0.4877, 0.8269], ["O", 0.4925, 0.834, 0.0056], ["Sc", 0.5198, 0.1895, 0.0309], ["Sc", 0.2241, 0.9809, 0.7378], ["Sc", 0.9005, 0.5607, 0.6748], ["Sc", 0.0687, 0.6211, 0.9001], ["O", 0.3417, 0.6059, 0.6428], ["O", 0.0851, 0.944, 0.1444], ["O", 0.2634, 0.8207, 0.0404], ["Sc", 0.5105, 0.4593, 0.8901], ["O", 0.6281, 0.1701, 0.1745], ["Sc", 0.5225, 0.2125, 0.7513], ["Sc", 0.8467, 0.7368, 0.1344], ["O", 0.2213, 0.3296, 0.5503], ["O", 0.1568, 0.5929, 0.4274], ["O", 0.6209, 0.4334, 0.2537], ["O", 0.3794, 0.2591, 0.3516], ["N", 0.3989, 0.3575, 0.7879], ["O", 0.1822, 0.3798, 0.2222], ["O", 0.8957, 0.5877, 0.4898], ["O", 0.3765, 0.4988, 0.3864], ["Sc", 0.5128, 0.0929, 0.3096], ["Sc", 0.0833, 0.9148, 0.9584], ["O", 0.9839, 0.7251, 0.2637], ["O", 0.2457, 0.6153, 0.1895], ["O", 0.6809, 0.1264, 0.3968], ["O", 0.0847, 0.1968, 0.1168], ["Sc", 0.4509, 0.9434, 0.6112], ["O", 0.3363, 0.2875, 0.0419], ["Sc", 0.8015, 0.0473, 0.8077], ["Sc", 0.1903, 0.7226, 0.6437], ["O", 0.7233, 0.3567, 0.4392], ["Sc", 0.0176, 0.1737, 0.933], ["O", 0.8659, 0.1436, 0.2181], ["O", 0.2596, 0.8355, 0.3025], ["O", 0.6043, 0.9965, 0.6928], ["Ta", 0.0347, 0.0723, 0.2402], ["Sc", 0.0253, 0.2508, 0.6573], ["O", 0.4028, 0.0657, 0.166], ["O", 0.8905, 0.3103, 0.9929], ["Sc", 0.3257, 0.6622, 0.3329], ["O", 0.7001, 0.8326, 0.8353], ["Sc", 0.5442, 0.9455, 0.8747], ["O", 0.6642, 0.0624, 0.9477], ["O", 0.0818, 0.4917, 0.0253], ["O", 0.8761, 0.4105, 0.2545], ["O", 0.5239, 0.6466, 0.8235], ["O", 0.9043, 0.1709, 0.5407], ["Sc", 0.7433, 0.2746, 0.2704], ["Sc", 0.7889, 0.3303, 0.8409], ["Sc", 0.9662, 0.9953, 0.5471], ["Sc", 0.5306, 0.4077, 0.4143], ["O", 0.0123, 0.7454, 0.027], ["Sc", 0.4108, 0.8765, 0.1565], ["O", 0.7052, 0.2116, 0.7271], ["Ta", 0.0132, 0.6908, 0.424], ["O", 0.4824, 0.7097, 0.2518], ["O", 0.6049, 0.3035, 0.9264], ["O", 0.8619, 0.9391, 0.6773], ["Ta", 0.7097, 0.6618, 0.8592], ["Sc", 0.1422, 0.7658, 0.1623], ["O", 0.3552, 0.1155, 0.6762], ["Sc", 0.9993, 0.3711, 0.1259], ["N", 0.5096, 0.2722, 0.557], ["O", 0.0858, 0.5815, 0.7084]]}, "run_times": ["r²SCAN and HSE06 on the channel in our DFT code, 2 runs (3 to 12 atoms): 24 to 45 s each on 16 vCPUs (AMD EPYC, Intel Xeon).", "melt and quench of the film with PET-MAD, 16 runs (138 atoms): 1,621 to 3,573 s each on 4 vCPUs (AMD EPYC).", "relaxation of the sheet on the film with PET-MAD and D3, 16 runs (174 atoms): 411 to 830 s each on 4 vCPUs (AMD EPYC).", "r²SCAN+rVV10 relaxation of the stack in our DFT code, 16 runs (174 atoms): 95 to 420 s each on 16 vCPUs (AMD EPYC, Intel Xeon).", "melt, quench and vibrations of the glass with PET-MAD, on its energy's gradient, 6 runs (106 atoms): 3,621 to 3,805 s each on 4 vCPUs (AMD EPYC).", "r²SCAN relaxation of the glass in our DFT code, 6 runs (106 atoms): 152 to 903 s each on 16 vCPUs (AMD EPYC, Intel Xeon).", "levels of the glass in our DFT code, once with HSE06 and twice with dielectric-dependent PBE0, 6 runs (106 atoms): 280 to 462 s each on 16 vCPUs (AMD EPYC, Intel Xeon)."]}